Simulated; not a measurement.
{"formula": "Zr4Fe3Ru", "space_group": "P4/mmm", "property": "magnetocrystalline anisotropy and orbital moments", "method": {"name": "r²SCAN with spin–orbit coupling, in the projected form, by second variation, summed by tetrahedra", "program": "dft", "known_error": "On 20 ferromagnetic metals in our tests, given their measured structures and orders, it had the measured easy direction for 16 and the anisotropy constant within a factor of two for 10, but another order can reverse its sign. r²SCAN has no unique form for spins that can tilt. On 60 random magnets with small cells, in the DFT code but with smearing, older PAW data and coarser k-meshes, the spin–orbit part in its multicollinear form, which we trust less, differed from the projected form's by a median of 21%, and had the other sign for 6. In the projected form, second variation came within 10% of self-consistent runs for 56 of the 58 of those that had both."}, "notes": ["In the calculated order, spins are opposed in all of the Fe1–Fe2 pairs at 3.15 Å and in none of the Fe1–Fe1 pairs at 3.22 Å. An element's sites are numbered as they come in the structure. The real crystal's pattern can be another.", "The anisotropy is for 0 K, and includes the dipolar energy. We haven't tested the orbital moments against measurements.", "The remaining notes are on the crystal's structure and ground state.", "r²SCAN puts the magnetic metals Cr, Fe and Co too low in energy beside many of their compounds, so one that has been made can seem unstable, most of all where that element is among its competing phases.", "r²SCAN can give a metal moments that are too large, or that the real one lacks, and can choose the wrong order."], "caution": "Some of these results are doubtful; see the notes after them.", "values": {"anisotropy_constant_MJ_per_m3": -0.099, "anisotropy_energy_meV_per_magnetic_atom": -0.027, "easy_plane_at_right_angles_to": "c", "direction_is_clear_of_the_k_point_error": true, "orbital_moments_μB": {"spins along c": {"Zr2": -0.008, "Fe1": 0.025, "Fe2": 0.024}, "spins along a": {"Zr2": -0.008, "Fe1": 0.026, "Fe2": 0.023}}}, "structure": {"cell": {"a": 3.22, "c": 12.712}, "sites": [["Zr", "2g", 0, 0, 0.1236], ["Zr", "2g", 0, 0, 0.3705], ["Fe", "1c", 0.5, 0.5, 0], ["Fe", "2h", 0.5, 0.5, 0.2479], ["Ru", "1d", 0.5, 0.5, 0.5]], "relaxed_in": "r²SCAN", "starting_structure": "a calculated one from the Alexandria database"}, "ground_state": {"method": "r²SCAN", "program": "dft", "energy_above_hull_meV_per_atom": 88, "magnetic_order": "antiferromagnetic", "kind_of_order_is_decided_in_this_method": false}, "notes_on_the_results": {"notes": ["Spin–orbit coupling is added to the collinear state by second variation. In r²SCAN the spin moments within atomic spheres are Zr2 ±0.21, Fe1 ±1.54, Fe2 ±1.44 μB.", "The spins lie in the plane at right angles to c. Along c they cost 0.0270 meV per magnetic atom more, so K = −0.099 MJ/m³, to within about 0.011 from the k-points and how they are summed.", "In meV per magnetic atom, the energy along a less that along c is made of −0.0088 from spin–orbit coupling in second variation with smearing, −0.0060 from removing the smearing and −0.0123 from the dipolar fields between the atoms (without a sample's shape). Half the change in each element's spin–orbit energy is Zr +0.0173, Fe −0.0250, Ru +0.0018. That splits what two elements cause together equally between them, and would add up to the first part if second order were exact. The shares leave out what removing the smearing adds, so they are at best a rough guide to which element causes the anisotropy.", "Orbital moments are means over a site's atoms, projected on orthogonalised (Löwdin) atomic orbitals, in second variation, and positive where parallel to the atom's spin.", "The elements' parts nearly cancel, so second variation may be far off a self-consistent result.", "The dipolar part is summed over the spin density of the run without spin–orbit coupling. It leaves out each atom's field on itself, taking an atom to be all the points that lie nearest to it. With touching spheres as the atoms, it would be −0.0103 meV per magnetic atom, in place of −0.0123.", "In its projected form, r²SCAN sees the spin density only along the direction that is being tested, so a tilt of the spins away from that direction has no exchange field.", "The finest k-mesh has 1,296 points. The directions' energies are summed on it by tetrahedra, which have no smearing but converge more slowly with the k-mesh. The density, the spin and orbital moments and the elements' shares have a Gaussian smearing of 0.1 eV. The PAW data and the cutoff, of 561 eV, are the defaults of the DFT code."]}, "run_times": {"this_property": ["r²SCAN single point (16 atoms, 162 k-points, spin-polarised): 22 s on 8 vCPUs (Intel Xeon).", "NumPy and SciPy, dipolar sum over the spin density: 7 s on 8 vCPUs (Intel Xeon).", "r²SCAN single point with force-theorem magnetic anisotropy, continued from the converged state, 2 runs (16 atoms, 162 k-points, spin-polarised): 78 s and 3.6 min (1,296-point k-mesh for the non-self-consistent bands) on 8 vCPUs (Intel Xeon).", "Together these used 43 vCPU-minutes."]}}